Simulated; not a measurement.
{"formula": "LaFe4Sb12", "space_group": "Im-3", "property": "a calculation that gave no result", "of": "the elastic constants, and the bulk, shear and Young's moduli, in HSE06", "method": {"name": "small strains in HSE06, starting from the crystal as relaxed in HSE06", "program": "dft", "in_general": "The crystal is relaxed in HSE06, with D3 dispersion if its ground state is in HSE06+D3 or has layers, chains or molecules, and strained slightly along each independent direction, in its magnetic order. Each cell's atoms are relaxed on a coarse k-mesh, and r²SCAN's change of stress on a fine one corrects for that, except in magnetic, correlated or nearly gapless insulators. The moduli are Hill's means at 0 K. The DFT code relaxes the crystal and each strained cell's atoms, and gives the stresses. Our own scripts combine them and fit the constants."}, "notes": ["Its times may leave out other runs that it had begun."], "structure": {"cell": {"a": 9.257}, "sites": [["La", "2a", 0, 0, 0], ["Fe", "8c", 0.25, 0.25, 0.25], ["Sb", "24g", 0, 0.1579, 0.3386]], "relaxed_in": "HSE06", "starting_structure": "a calculated one from the Materials Project"}, "notes_on_the_results": {"notes": ["The electrons did not reach self-consistency."]}, "run_times": {"this_calculation": ["r²SCAN relaxation in a fixed cell for the elastic constants, 3 runs (34 atoms, 5×5×5 k-mesh, spin-polarised, 5 steps): 2.6 to 35 min each on 16 vCPUs, summing to 60 min.", "HSE06 relaxation in a fixed cell for the elastic constants, with its SCF unconverged, 2 runs (34 atoms, 4 k-points, spin-polarised): 6.1 to 8.8 min each on 32 vCPUs.", "Together these used 24 vCPU-hours."]}}